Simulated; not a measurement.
{"formula": "Pu5Pb4", "space_group": "P6_3/mcm", "property": "electric field gradients and quadrupole couplings", "method": {"name": "r²SCAN", "program": "dft", "known_error": "In our tests on 74 crystals, none a known magnet or with a U, 83 quadrupole couplings lay typically 10% from the measured ones, but small ones can be far off, and in four salts with nearly degenerate d orbitals Fe's Mössbauer splittings were mostly 1.6 to 3 times too large."}, "notes": ["The gradients are for atoms at rest. Vzz is the tensor's principal value of largest size. A site's number counts its element's sites in the structure's order.", "Spin–orbit coupling is left out, which can move the gradients at and beside Pu and Pb. In our tests it moved some heavy elements' by next to nothing, and Bi's in Bi₂Se₃ by over half.", "We haven't compared a gradient at Pb1 and Pb2 with measurement, so the known error doesn't cover it.", "The gradients are those of the magnetic state, whose order, uneven filling of the orbitals or slight distortion can give a site a gradient or an asymmetry that the structure's symmetry forbids. Where it makes a site's atoms differ, the largest is given.", "The remaining notes are on the crystal's structure and ground state.", "A partly filled 5f shell has several states in r²SCAN, and a calculation can end in one that is up to 0.1 eV per atom above the lowest, with another gap and another ranking of the magnetic orders. In our tests, r²SCAN's volumes for metals with moments on plutonium ran from 6% too small to 10% too large.", "The ground state's moments on plutonium are the spins alone, without the orbital moments that spin–orbit coupling brings. The real moments on plutonium, and their order, may be quite different, and in many such metals they vanish.", "DFT can miss strong correlation in the 5f bands of plutonium, so the real states at the Fermi level may be quite different.", "r²SCAN can give a metal moments that are too large, or that the real one lacks, and can choose the wrong order."], "caution": "Some of these results are doubtful; see the notes after them.", "values": {"sites": {"Pu1": {"Vzz_1e21_V_per_m2": null}, "Pu2": {"Vzz_1e21_V_per_m2": null}, "Pb1": {"Vzz_1e21_V_per_m2": 5.04, "asymmetry": 0.0, "Vzz_axis": "along c (towards a neighbouring Pb)"}, "Pb2": {"Vzz_1e21_V_per_m2": -20.1, "asymmetry": 0.71, "Vzz_axis": "at right angles to c"}}}, "structure": {"cell": {"a": 9.573, "c": 6.592}, "sites": [["Pu", "4d", "1/3", "2/3", 0], ["Pu", "6g", 0.2979, 0, 0.25], ["Pb", "2b", 0, 0, 0], ["Pb", "6g", 0.6349, 0, 0.25]], "relaxed_in": "r²SCAN", "starting_structure": "a calculated one from the Open Quantum Materials Database"}, "ground_state": {"method": "r²SCAN", "program": "dft", "energy_above_hull_meV_per_atom": 0, "magnetic_order": "ferromagnetic"}, "notes_on_the_results": {"notes": ["In 10²¹ V/m², Vzz comes out as +17.8 (asymmetry 0.00) at Pu1 and −12.3 (asymmetry 0.52) at Pu2. That isn't given as a value, since the f shell may be partly filled, and this calculation can't be relied on for which of its orbitals are filled.", "By Löwdin's projections, Pb1's p orbital along the axis of Vzz holds 0.76 electrons, and the two across it 0.79 each on average; Pb2's p orbital along the axis of Vzz holds 0.95 electrons, and the two across it 0.85 each on average. These counts move charge from anions to cations, so they compare only between sites with like neighbours, and to about 0.03 electron. In our tests an imbalance of under 0.2 electron followed the gradient poorly.", "The remaining notes are on the crystal's structure and ground state.", "Learned potentials relaxed some other structures of this formula and put them higher, and DFT didn't calculate them, so one may still be lower."]}, "run_times": {"this_property": ["r²SCAN single point with electric field gradients, 2 runs (18 atoms, spin-polarised): 2.5 min (216 k-points) and 4.0 min (490 k-points) on 16 vCPUs (AMD EPYC).", "r²SCAN single point (18 atoms, 216 k-points, spin-polarised): 3.3 min on 16 vCPUs (AMD EPYC).", "Together these used 2.6 vCPU-hours."]}}